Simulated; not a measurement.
{"material": "amorphous Al₇₇Ti₂₃ oxide", "family": "amorphous high-κ oxides", "design": {"base": "Al", "second": "Ti", "second_percent": 23, "third": null, "third_percent": 0, "fourth": null, "fourth_percent": 0, "nitrogen": 0}, "nominal_atomic_percent": {"Al": 29.45, "O": 61.76, "Ti": 8.8}, "method": "One cell of this glass, which learned potentials quenched from the melt and DFT then relaxed. One cell's values scatter about the glass's. Springs kept the hot anions from pairing. So fast a quench leaves more disorder than a real glass has, and the composition may really crystallise or unmix. VASP then calculated the cells in r²SCAN+rVV10 at one k-point, without spin. A cell counts as relaxed if no force is over 0.15 eV/Å. A learned potential proposes how the ions follow a strain or a field, and directions in which it slides are pinned. That can leave one cell's modulus a fifth too high. The moduli are Voigt's averages, an upper bound. Neighbours are counted within 1.32 times the cation's usual distance to its three nearest anions, and their means are over the cations. The mean bond length averages each kind of bond's median. The formation energy is from the elements' crystals and molecules, whose runs had their own cutoff and k-meshes, with no correction. The electrons' responses are plain r²SCAN's. The spectrum is of independent electrons on a finer mesh, with the empty bands raised by HSE06's shift. Tauc's line is fitted where α is 30,000 to 200,000 per cm, and no gap is given where it ends well below the cells' lowest transitions. The index is at 633 nm, from ε∞ in a finite field, with that spectrum's dispersion.", "check_against_measurements": {"summary": "Against measurements on dense films and bulk glasses of oxides and oxynitrides, this method's mean error, and its root-mean-square error in a change, were: density 1% low and 5% (45 cases); Young's modulus 18% low and 21% (29 cases); index 1% high and 3% (34 cases); dielectric constant κ 3% low and 37% (76 cases); Tauc gap 13% low and 23% (31 cases, and 1 with no value). Over amorphous materials of all sorts, they were 1% high and 2% for 50 bond lengths, and 1% high and 13% for 53 coordination numbers. No formation energy or thermal conductivity was compared.", "properties": {"density": {"bar": "met", "least_change_taken_as_resolved": "12%"}, "Young's modulus": {"bar": "missed, with an error in a change of 21% (23% among films), against a bar of 11% and 64% for predicting no change", "least_change_taken_as_resolved": "26%"}, "refractive index": {"bar": "missed, with an error in a change of 4.1% among films, against a bar of 3.5% and 19% for predicting no change", "least_change_taken_as_resolved": "7%"}, "dielectric constant κ": {"bar": "missed, with an error in a change of 37% (45% among films), against a bar of 15% and 90% for predicting no change", "least_change_taken_as_resolved": "57%"}, "Tauc gap": {"bar": "missed, with an error in a change of 23%, against a bar of 9% and 39% for predicting no change", "least_change_taken_as_resolved": "26%"}, "mean bond length": {"bar": "missed, with an error in a change of 2.7% among films, against a bar of 2% and 22% for predicting no change", "least_change_taken_as_resolved": "4%"}, "mean coordination number": {"bar": "missed, with an error in a change of 13% (15% among films), against a bar of 10% and 69% for predicting no change", "least_change_taken_as_resolved": "17%"}}}, "atoms_in_the_cell": {"Al": 30, "O": 63, "Ti": 9}, "density_g_per_cm3": 3.389, "youngs_modulus_gpa": 145.611, "mean_coordination": 4.744, "mean_bond_length_angstrom": 1.839, "formation_energy_ev_per_atom": -3.221, "static_dielectric_constant": 11.764, "refractive_index": 1.864, "tauc_gap_ev": 4.442, "bulk_modulus_gpa": 125.244, "shear_modulus_gpa": 55.737, "electronic_dielectric_constant": 3.372, "hse06_gap_between_levels_at_gamma_ev": 4.165, "failures": [], "structure_from_the_learned_potential": {"cubic_cell_side_angstrom": 10.319, "positions_angstrom": {"Al": [[5.139, 1.308, 8.768], [4.43, 4.32, 5.292], [7.13, 5.14, 2.142], [3.96, 9.043, 5.036], [3.575, 9.286, 0.105], [9.355, 5.589, 4.218], [0.905, 7.975, 2.925], [2.441, 1.427, 1.4], [1.208, 5.071, 1.953], [5.391, 1.192, 5.64], [9.327, 7.64, 0.463], [10.168, 2.778, 2.786], [6.296, 8.149, 3.081], [3.455, 6.723, 3.718], [7.081, 5.561, 6.121], [8.988, 8.275, 5.214], [1.208, 9.714, 5.205], [2.11, 3.56, 6.542], [3.186, 3.859, 9.929], [0.772, 8.7, 7.766], [9.59, 4.486, 10.234], [4.159, 4.002, 2.329], [9.768, 1.372, 5.464], [6.718, 9.48, 7.152], [2.884, 0.594, 7.511], [5.036, 0.876, 2.554], [2.608, 1.705, 4.159], [7.325, 2.975, 4.541], [8.164, 1.597, 8.431], [3.22, 6.6, 6.909]], "O": [[4.384, 7.313, 7.998], [5.078, 8.305, 0.3], [7.857, 4.62, 3.656], [0.082, 8.599, 1.519], [2.988, 3.094, 5.095], [7.476, 3.171, 8.833], [10.117, 7.996, 9.101], [5.593, 2.966, 5.106], [3.179, 7.336, 5.344], [5.426, 9.561, 5.987], [0.29, 4.572, 3.455], [1.215, 1.194, 5.292], [3.852, 2.287, 2.448], [0.157, 3.647, 1.248], [2.743, 9.719, 6.201], [5.438, 5.379, 9.747], [2.038, 2.265, 7.744], [5.542, 5.67, 5.485], [3.672, 0.105, 1.46], [8.22, 8.631, 6.866], [6.935, 6.828, 2.222], [3.809, 0.055, 9.016], [3.961, 5.049, 3.674], [10.171, 3.249, 9.03], [6.725, 0.808, 7.843], [6.627, 1.768, 3.037], [9.86, 7.271, 3.807], [1.884, 9.164, 3.721], [6.123, 0.882, 10.302], [9.181, 1.115, 2.181], [8.603, 6.393, 5.675], [3.298, 4.868, 6.682], [9.498, 10.118, 4.666], [0.151, 6.062, 0.591], [4.408, 1.508, 7.096], [9.391, 5.437, 8.45], [0.458, 4.128, 6.294], [1.439, 1.895, 2.82], [1.995, 6.605, 2.674], [4.166, 0.58, 4.259], [8.287, 9.169, 0.659], [1.167, 0.467, 0.478], [4.713, 2.945, 9.544], [6.867, 6.297, 7.723], [2.267, 2.405, 10.24], [5.762, 4.107, 1.685], [9.314, 1.864, 7.087], [1.232, 0.006, 8.174], [7.983, 4.517, 0.695], [7.219, 1.051, 5.263], [2.448, 7.945, 0.003], [0.279, 8.533, 6.121], [9.3, 0.875, 9.577], [6.258, 9.793, 2.29], [9.101, 2.433, 4.233], [2.867, 4.53, 1.275], [2.309, 5.136, 9.158], [7.932, 6.932, 9.939], [7.532, 8.794, 4.16], [1.796, 7.256, 7.759], [4.611, 8.076, 3.549], [7.865, 3.943, 6.171], [6.637, 8.755, 8.783]], "Ti": [[6.534, 9.52, 0.288], [0.866, 1.658, 9.169], [8.427, 7.094, 8.219], [5.652, 7.097, 9.124], [9.368, 3.9, 7.318], [7.801, 0.35, 3.614], [1.519, 6.7, 9.517], [9.759, 0.046, 0.899], [6.335, 3.888, 10.087]]}}, "structure_relaxed_by_dft": {"cubic_cell_side_angstrom": 10.328, "positions_angstrom": {"Al": [[5.149, 1.321, 8.771], [4.437, 4.322, 5.293], [7.14, 5.146, 2.146], [3.965, 9.05, 5.049], [3.578, 9.29, 0.097], [9.373, 5.605, 4.219], [0.904, 7.987, 2.919], [2.441, 1.425, 1.409], [1.213, 5.075, 1.955], [5.395, 1.199, 5.643], [9.333, 7.649, 0.442], [10.187, 2.788, 2.8], [6.299, 8.157, 3.082], [3.452, 6.733, 3.722], [7.095, 5.565, 6.125], [8.997, 8.294, 5.212], [1.199, 9.725, 5.21], [2.128, 3.558, 6.56], [3.188, 3.852, 9.936], [0.783, 8.705, 7.779], [9.599, 4.48, 10.251], [4.158, 4.005, 2.332], [9.768, 1.375, 5.473], [6.717, 9.493, 7.16], [2.89, 0.595, 7.519], [5.025, 0.867, 2.553], [2.604, 1.702, 4.175], [7.346, 2.99, 4.566], [8.173, 1.596, 8.443], [3.226, 6.602, 6.919]], "O": [[4.392, 7.319, 8.004], [5.079, 8.304, 0.304], [7.874, 4.625, 3.659], [0.07, 8.6, 1.514], [3.0, 3.09, 5.107], [7.481, 3.164, 8.86], [10.128, 7.991, 9.1], [5.606, 2.971, 5.101], [3.182, 7.342, 5.352], [5.433, 9.574, 5.988], [0.295, 4.582, 3.464], [1.206, 1.197, 5.303], [3.858, 2.286, 2.437], [0.152, 3.646, 1.255], [2.742, 9.731, 6.205], [5.448, 5.393, 9.76], [2.044, 2.261, 7.757], [5.556, 5.669, 5.485], [3.673, 0.098, 1.456], [8.208, 8.627, 6.864], [6.945, 6.838, 2.217], [3.821, 0.056, 9.024], [3.952, 5.053, 3.68], [10.182, 3.252, 9.04], [6.733, 0.812, 7.845], [6.629, 1.754, 3.028], [9.872, 7.289, 3.814], [1.872, 9.18, 3.72], [6.13, 0.888, 10.308], [9.182, 1.105, 2.198], [8.612, 6.401, 5.675], [3.314, 4.87, 6.69], [9.503, 10.127, 4.681], [0.145, 6.061, 0.585], [4.415, 1.508, 7.1], [9.396, 5.434, 8.462], [0.476, 4.134, 6.313], [1.445, 1.902, 2.831], [1.993, 6.614, 2.675], [4.166, 0.583, 4.26], [8.288, 9.178, 0.637], [1.16, 0.467, 0.497], [4.718, 2.957, 9.544], [6.879, 6.302, 7.726], [2.27, 2.4, 10.256], [5.764, 4.124, 1.685], [9.321, 1.867, 7.099], [1.244, 0.0, 8.204], [7.989, 4.532, 0.695], [7.231, 1.065, 5.263], [2.439, 7.959, 10.319], [0.275, 8.546, 6.138], [9.317, 0.882, 9.591], [6.255, 9.802, 2.296], [9.113, 2.438, 4.238], [2.864, 4.529, 1.274], [2.307, 5.127, 9.159], [7.933, 6.948, 9.922], [7.546, 8.809, 4.148], [1.798, 7.253, 7.764], [4.615, 8.085, 3.559], [7.883, 3.948, 6.181], [6.621, 8.782, 8.793]], "Ti": [[6.533, 9.532, 0.284], [0.867, 1.652, 9.187], [8.44, 7.098, 8.201], [5.663, 7.105, 9.136], [9.394, 3.904, 7.33], [7.797, 0.359, 3.604], [1.525, 6.692, 9.517], [9.764, 0.042, 0.906], [6.344, 3.895, 10.104]]}}, "run_times": ["melt and quench on the learned potential PET-MAD-S 1.6 (with VASP's single points, to correct its pressure), 6 runs (102 atoms): 6,067 to 7,527 s each on 4 vCPUs (AMD EPYC).", "r²SCAN+rVV10 relaxation in VASP, 6 runs (102 atoms): 240 to 584 s each on 16 vCPUs (AMD EPYC, Intel Xeon).", "r²SCAN response to a field in VASP, 4 runs (102 atoms): 639 to 1,443 s each on 16 vCPUs (AMD EPYC, Intel Xeon).", "r²SCAN+rVV10 force constants in VASP, 4 runs (102 atoms): 513 to 810 s each on 16 vCPUs (AMD EPYC).", "r²SCAN+rVV10 elastic constants in VASP, 6 runs (102 atoms): 678 to 1,417 s each on 16 vCPUs (AMD EPYC).", "HSE06 levels in VASP, 4 runs (102 atoms): 113 to 257 s each on 16 vCPUs (AMD EPYC).", "r²SCAN optical spectrum in VASP, 4 runs (102 atoms): 263 to 619 s each on 16 vCPUs (AMD EPYC, Intel Xeon)."]}